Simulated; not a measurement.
{"formula": "Sc6CuAs2", "space_group": "P-62m", "property": "electric field gradients and quadrupole couplings", "method": {"name": "r²SCAN", "program": "dft", "known_error": "In our tests on 74 crystals, none a known magnet or with a U, 83 quadrupole couplings lay typically 10% from the measured ones, but small ones can be far off, and in four salts with nearly degenerate d orbitals Fe's Mössbauer splittings were mostly 1.6 to 3 times too large."}, "notes": ["The gradients are for atoms at rest. Vzz is the tensor's principal value of largest size. A coupling is the size of eQVzz/h, for the isotope's tabulated quadrupole moment Q (Stone, IAEA, INDC(NDS)-0833, 2021). A site's number counts its element's sites in the structure's order.", "The gradients are those of the magnetic state, whose order, uneven filling of the orbitals or slight distortion can give a site a gradient or an asymmetry that the structure's symmetry forbids. Where it makes a site's atoms differ, the largest is given. An NQR line leaves out the hyperfine field of that order, which would split it.", "The remaining notes are on the crystal's structure and ground state.", "r²SCAN can give a metal moments that are too large, or that the real one lacks, and can choose the wrong order."], "caution": "Some of these results are doubtful; see the notes after them.", "values": {"sites": {"Sc1": {"Vzz_1e21_V_per_m2": -2.27, "asymmetry": 0.17, "isotope": "45Sc", "quadrupole_coupling_size_MHz": 12.1, "highest_NQR_line_MHz": 2.58}, "Sc2": {"Vzz_1e21_V_per_m2": 1.56, "asymmetry": 0.12, "isotope": "45Sc", "quadrupole_coupling_size_MHz": 8.31, "highest_NQR_line_MHz": 1.78}, "Cu": {"Vzz_1e21_V_per_m2": 2.54, "asymmetry": 0.0, "Vzz_axis": "along c", "isotope": "63Cu", "quadrupole_coupling_size_MHz": 13.5, "highest_NQR_line_MHz": 6.75}, "As": {"Vzz_1e21_V_per_m2": 0.1, "asymmetry": 0.0, "isotope": "75As", "quadrupole_coupling_size_MHz": 0.768, "highest_NQR_line_MHz": 0.384}}}, "structure": {"cell": {"a": 7.349, "c": 3.873}, "sites": [["Sc", "3f", 0.4112, 0, 0], ["Sc", "3g", 0.7518, 0, 0.5], ["Cu", "1a", 0, 0, 0], ["As", "2d", "1/3", "2/3", 0.5]], "relaxed_in": "r²SCAN", "starting_structure": "a calculated one from the Alexandria database"}, "ground_state": {"method": "r²SCAN", "program": "dft", "energy_above_hull_meV_per_atom": 23, "magnetic_order": "ferromagnetic"}, "notes_on_the_results": {"notes": ["By Löwdin's projections, Cu's d orbitals hold 9.62 electrons, and dxy + dx²−y² − (dxz + dyz)/2 − dz² is +0.03, with z along the axis of Vzz. These counts move charge from anions to cations, so they compare only between sites with like neighbours, and to about 0.03 electron. A positive imbalance makes Vzz more positive, but uneven p orbitals, which aren't counted, often outweigh it.", "At Sc1, Sc2 and As, a coarser mesh of k-points may change the gradient by up to a quarter, or by 0.04 × 10²¹ V/m² where it is small."]}, "run_times": {"this_property": ["r²SCAN single point with electric field gradients, 2 runs (9 atoms, spin-polarised): 45 s (1,377 k-points) and 75 s (2,541 k-points) on 16 vCPUs (AMD EPYC).", "r²SCAN single point (9 atoms, 637 k-points, spin-polarised): 2.0 min on 4 vCPUs (AMD EPYC).", "Together these used 40 vCPU-minutes."]}}